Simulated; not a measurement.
{"material": "amorphous SnO₂", "defect": "Ta in place of Sn", "method": "These results are calculated by density functional theory, in the hybrid HSE06 unless a key names another functional. The film is modelled by 6 periodic cells, with no surface, which were chosen from 8 for a low energy and a wide gap. First the learned potential PET-MAD-S 1.6 quenched them from the melt at about 60 K/ps, with springs to keep hot anions from pairing. r²SCAN then aged each by keeping whichever of over 100 local disturbances lowered it, and r²SCAN+rVV10 relaxed it to zero stress. Plain r²SCAN then relaxed its atoms once more. Each site is a random Sn atom of a cell. The film only relaxes about the defect, and isn't melted or annealed with it, so an impurity that was there during growth may be bonded otherwise. Our plane-wave PAW DFT code relaxed each charge at fixed volume and spin, first in r²SCAN (500 eV) from distorted starts and from the neighbouring charges' structures, and then in HSE06 (450 eV) from the best of those, at the k-point (¼, ¼, ¼), with Γ too for the band edges. Spin–orbit coupling and zero-point motion are left out. Charged cells have Kumagai and Oba's correction, and vertical levels that of Gake et al., both in our own code, with the film's dielectric constants from perturbation theory in r²SCAN, at Γ in one to three of its cells.", "known_error": "In our tests, mostly on vacancies, H and main-group guests in oxides and nitrides, a site's thermodynamic level in HSE06 moved by 0.05 eV in VASP at the same structures (root mean square), by 0.2 in a cell four times as large, and by 0.2 with 60% more starts, which moved a mean of six sites by 0.1. Most hardly moved, and a few by 1 eV or more. Those starts moved HSE06's vertical levels by 0.4 eV, and formation energies in both HSE06 and r²SCAN by 0.2, apart from two sites in Si₃N₄. Where we compared them, HSE06's gaps of such cells lay from about 1.5 eV under measured ones (SiO₂ and AlN) to about 1 over (Nb₂O₅), so whether a level near an edge is in a real film's gap isn't settled.", "check_against_measurements": "In HSE06, eleven vertical levels in amorphous oxides were 0.9 eV from measured absorption, photoemission and detrapping energies (root mean square), which misses our bar of 0.6, though an absorption also has the attraction that these leave out. The error in a change was 1.2 eV, against 2.1 for predicting none. HSE06's thermodynamic levels in two silicate glasses failed against redox potentials in melts: under 80% of pairs were in order, and changes were worse than predicting none. A melt compensates each charge and these cells don't, and the errors follow the defect's charge, by about 1 eV for each unit.", "definitions": "A level is the Fermi level at which two relaxed charges are equal in energy, whatever barrier lies between them. A vertical level keeps the atoms of its first charge, and has no attraction between electron and hole. Each method's edges are its own highest filled and lowest empty levels of the same cell with nothing added. They can be tail states, and they and the film's own traps can lie on the miscoordinated atoms that a fast quench leaves. U is the level at which a charge gains an electron less that at which it loses one. It is given only at sites where every carrier is on or beside the defect, and the spin on the Ta changes in both steps with no bond between anions made or broken, so its mean needn't be the difference of the mean levels. A carrier counts as spread if under about half of it lies in a sphere of 15 atoms' volume. So small a cell can't hold a shallow, hydrogen-like state. A state with no unpaired electron is spin-restricted. Each method has its own state of each charge, which is the lowest that it found, except that one with a spread carrier has to be 0.7 eV lower to count, and one with a carrier trapped elsewhere 0.5 eV. Charges that weren't tried can be lower, as the film itself can trap further carriers. A bond is any contact within 0.45 Å of the covalent radii's sum that no third atom bridges at over 80°. Formation energies have the Fermi level at the method's own valence edge, and exchange atoms with bcc Ta and grey Sn. They leave out what the glass itself gained, where undoing the defect shows a gain. If the Ta held all the change, its formal valence would be the charge plus 4. An atom's spin or share is that in its Voronoi cell.", "charges_tried": ["+1", "0", "−1"], "site": "2 of 6", "place_angstrom": [1.74, 5.98, 5.78], "bonds_of_the_Sn_that_was_there_in_r2scan": "O at 1.93, O at 2.08, O at 2.10, O at 2.10, O at 2.12, O at 2.13 Å", "the_host_cells_atoms_by_number_of_bonds_in_r2scan": {"O": {"2": 4, "3": 56, "4": 10}, "Sn": {"5": 3, "6": 23, "7": 9}}, "structure_before_relaxing_made_from_the_r2scan_host": {"lattice_angstrom": [[10.684, 0.079, 0.091], [0.08, 10.885, -0.534], [0.09, -0.547, 10.943]], "positions_angstrom": {"O1": [8.54, 5.95, 9.54], "O2": [9.64, 9.65, 10.54], "O3": [2.0, 9.59, 6.61], "O4": [3.53, 5.63, 8.74], "O5": [5.87, 1.41, 10.62], "O6": [6.85, 0.11, 1.26], "O7": [3.87, 0.98, 1.04], "O8": [8.91, 6.04, 1.43], "O9": [4.25, 3.49, 10.02], "O10": [4.95, 7.93, 4.09], "O11": [1.84, 1.67, 6.07], "O12": [7.99, 8.51, 0.15], "O13": [8.83, 10.23, 6.67], "O14": [2.06, 0.23, 3.37], "O15": [10.3, 2.63, 3.07], "O16": [9.16, 7.64, 7.23], "O17": [1.13, 5.46, -0.35], "O18": [10.37, 3.08, 8.44], "O19": [6.33, 6.54, 7.89], "O20": [7.32, 1.77, 6.34], "O21": [7.61, 7.57, 5.33], "O22": [5.47, 6.43, 10.62], "O23": [8.42, 0.75, 9.79], "O24": [5.09, 8.65, 7.17], "O25": [8.56, 5.65, 3.9], "O26": [0.25, 7.4, 5.25], "O27": [2.28, 2.73, 3.47], "O28": [2.45, 8.67, 4.12], "O29": [8.01, 2.98, 4.08], "O30": [2.71, 10.86, 9.08], "O31": [10.23, 0.19, 2.75], "O32": [5.16, 9.18, 9.87], "O33": [7.83, -0.03, 3.62], "O34": [2.99, 7.88, 9.74], "O35": [8.17, 4.74, 6.55], "O36": [3.17, 7.04, 6.53], "O37": [9.96, 8.47, 2.33], "O38": [4.56, 3.54, 1.83], "O39": [2.04, 3.08, 0.85], "O40": [3.33, 5.92, 1.43], "O41": [6.21, 5.95, 1.94], "O42": [7.56, 8.81, 8.74], "O43": [4.84, 2.38, 5.44], "O44": [2.49, 4.12, 6.51], "O45": [5.7, 3.92, 7.39], "O46": [1.6, 10.46, 0.39], "O47": [0.34, 8.66, 8.39], "O48": [0.48, 5.07, 2.32], "O49": [5.03, 0.73, 3.43], "O50": [10.56, 10.27, 4.71], "O51": [9.55, 3.29, 11.33], "O52": [2.69, 5.81, 3.93], "O53": [1.7, 7.96, 1.78], "O54": [6.39, -0.06, 8.2], "O55": [0.21, 0.35, 8.24], "O56": [5.79, 5.1, 4.61], "O57": [9.85, 1.99, 6.09], "O58": [2.15, 2.53, 8.98], "O59": [0.2, 1.68, 0.08], "O60": [10.86, 7.25, 10.48], "O61": [7.4, 2.97, 1.64], "O62": [6.3, 10.06, 5.16], "O63": [7.15, 8.34, 2.58], "O64": [0.75, 5.83, 7.62], "O65": [4.14, 1.62, 8.04], "O66": [10.81, 4.8, 5.43], "O67": [3.81, -0.05, 5.98], "O68": [7.86, 2.95, 8.66], "O69": [4.33, 9.07, 1.82], "O70": [6.73, 4.84, -0.43], "Sn71": [3.39, 7.47, 2.79], "Sn72": [6.72, -0.47, 10.16], "Sn73": [9.26, 6.26, 5.73], "Sn74": [3.28, 1.38, 4.55], "Sn75": [2.43, 4.4, 2.45], "Sn76": [11.27, 3.11, 10.31], "Sn77": [6.7, 6.65, 3.78], "Sn78": [5.98, 9.79, 3.19], "Sn79": [-0.05, 9.17, 6.4], "Sn80": [3.5, 9.87, 0.16], "Sn81": [9.11, 4.2, 2.53], "Sn82": [7.84, 2.51, 10.61], "Sn83": [1.68, 6.39, 9.24], "Sn84": [3.55, 2.18, -0.57], "Sn85": [7.34, 6.72, 0.41], "Sn86": [6.68, 3.61, 5.5], "Sn87": [8.7, 9.86, 1.45], "Sn88": [0.61, 3.25, 6.6], "Sn89": [1.08, 1.45, 1.98], "Sn90": [4.81, 7.34, 8.83], "Sn91": [10.78, 6.82, 1.3], "Sn92": [2.24, 0.61, 7.71], "Sn93": [4.94, 5.12, 0.56], "Sn94": [7.27, 4.88, 8.37], "Sn95": [0.85, 9.46, 3.05], "Sn96": [3.68, 8.76, 5.74], "Sn97": [0.62, 10.27, 9.58], "Sn98": [3.81, 3.76, 8.0], "Sn99": [8.89, 1.33, 7.81], "Sn100": [5.7, 1.81, 1.82], "Sn101": [5.56, 0.88, 6.69], "Sn102": [9.27, 7.87, 9.33], "Sn103": [7.16, 8.94, 6.75], "Sn104": [9.19, 1.29, 4.32], "Ta105": [1.74, 5.98, 5.78]}}, "gap_in_hse06_ev": 2.18, "gap_in_r2scan_ev": 1.09, "levels": [{"charges": "+1/0", "above_valence_edge_in_hse06_ev": null, "below_conduction_edge_in_hse06_ev": null, "notes_on_hse06": ["Here there is no value, as a carrier is spread over the cell at charge 0."]}, {"charges": "0/−1", "above_valence_edge_in_hse06_ev": null, "below_conduction_edge_in_hse06_ev": null, "notes_on_hse06": ["Here there is no value, as a carrier is spread over the cell at charge 0 and −1."]}], "states_in_hse06": [{"charge": "+1", "unpaired_electrons": 0, "lowest_of_the_charges_tried_at_fermi_levels": "throughout the gap", "formation_energy_in_r2scan_ev": -6.24, "correction_included_in_hse06_ev": 0.12, "bonds_of_the_added_Ta": "O at 1.82, O at 1.93, O at 2.01, O at 2.02, O at 2.06, O at 2.14 Å", "unpaired_electrons_tried_in_either_method": [0], "starts": {"HSE06": 1, "r²SCAN": 6}, "largest_force_ev_per_angstrom": 0.027, "relaxed_positions_of_atoms_that_moved_over_0.15_angstrom": {"O13": [8.84, 10.09, 6.6], "O16": [9.29, 7.53, 7.22], "O18": [10.54, 3.6, 8.48], "O26": [0.33, 7.21, 5.24], "O29": [7.86, 3.03, 4.05], "O36": [3.23, 6.97, 6.26], "O47": [0.19, 8.84, 8.42], "O50": [10.67, 10.09, 4.81], "O55": [0.17, 0.58, 8.3], "O64": [1.01, 6.24, 7.59], "O66": [10.78, 4.76, 5.57], "O68": [8.01, 2.89, 8.6], "Sn79": [-0.03, 8.97, 6.4], "Sn97": [0.51, 10.41, 9.61], "Sn99": [8.69, 1.13, 7.73], "Sn104": [9.05, 1.43, 4.26]}}, {"charge": "0", "unpaired_electrons": 1, "carriers": "some spread over the cell", "bonds_of_the_added_Ta": "O at 1.81, O at 1.94, O at 2.01, O at 2.02, O at 2.05, O at 2.14 Å", "atoms_with_most_spin": [{"atom": "Sn104", "spin": 0.03, "from_the_added_atom_angstrom": 6.0, "bonds": "O at 2.01, O at 2.02, O at 2.04, O at 2.11, O at 2.16 Å"}], "unpaired_electrons_tried_in_either_method": [1], "starts": {"HSE06": 2, "r²SCAN": 7}, "largest_force_ev_per_angstrom": 0.024, "relaxed_positions_of_atoms_that_moved_over_0.15_angstrom": {"O13": [8.83, 10.09, 6.61], "O16": [9.29, 7.52, 7.22], "O18": [10.54, 3.62, 8.47], "O26": [0.33, 7.21, 5.22], "O29": [7.85, 3.02, 4.05], "O36": [3.23, 6.96, 6.25], "O47": [0.2, 8.83, 8.41], "O50": [10.65, 10.09, 4.8], "O55": [0.17, 0.57, 8.29], "O64": [1.01, 6.23, 7.57], "O68": [8.02, 2.89, 8.6], "Sn79": [-0.03, 8.96, 6.39], "Sn97": [0.52, 10.4, 9.6], "Sn99": [8.71, 1.13, 7.73], "Sn104": [9.05, 1.41, 4.26]}}, {"charge": "−1", "unpaired_electrons": 0, "carriers": "some spread over the cell", "bonds_of_the_added_Ta": "O at 1.81, O at 1.94, O at 2.01, O at 2.02, O at 2.05, O at 2.13 Å", "other_minima": [{"uncorrected_energy_over_this_in_hse06_ev": 0.82, "unpaired_electrons": 2}], "unpaired_electrons_tried_in_either_method": [0, 2], "starts": {"HSE06": 4, "r²SCAN": 12}, "largest_force_ev_per_angstrom": 0.039, "relaxed_positions_of_atoms_that_moved_over_0.15_angstrom": {"O13": [8.83, 10.08, 6.62], "O16": [9.29, 7.51, 7.23], "O18": [10.54, 3.63, 8.48], "O26": [0.33, 7.21, 5.22], "O29": [7.85, 3.02, 4.06], "O36": [3.23, 6.96, 6.26], "O47": [0.21, 8.82, 8.41], "O50": [10.64, 10.09, 4.8], "O55": [0.17, 0.57, 8.29], "O64": [1.01, 6.23, 7.57], "O68": [8.02, 2.9, 8.61], "Sn79": [-0.03, 8.97, 6.39], "Sn97": [0.53, 10.4, 9.6], "Sn99": [8.72, 1.13, 7.74], "Sn104": [9.05, 1.4, 4.28]}}]}